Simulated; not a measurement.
{"formula": "LuHS", "space_group": "P-6m2", "property": "Bader charges", "method": {"name": "r²SCAN, with Bader's analysis of the density", "program": "our DFT code", "known_error": "In our tests on over 100 crystals, our DFT code's and VASP's mean charges of an element differed by 0.01 e in the median, and by about 0.3 e at most, in perchlorates, where our DFT code's match a calculation with all the electrons."}, "notes": ["A Bader charge is not an oxidation state: in a salt it's usually smaller, and in an alloy it also counts how the atoms share the space.", "Our own script averages the atoms' charges, and gives any maximum of the density on a bond between two like atoms of a non-metal or metalloid to those atoms.", "The remaining notes are on the crystal's structure and ground state.", "The gap in r²SCAN is typically 20 to 30% too narrow, by our tests."], "structure": {"cell": {"a": 3.638, "c": 3.661}, "sites": [["Lu", "1a", 0, 0, 0], ["H", "1c", "1/3", "2/3", 0], ["S", "1f", "2/3", "1/3", 0.5]], "relaxed_in": "r²SCAN", "starting_structure": "a calculated one, made by putting other elements into a structure from the Materials Project or the Crystallography Open Database and relaxing it with the learned potential PET-OMat"}, "values": {"mean_charges_e": {"Lu": 1.92, "H": -0.61, "S": -1.31}, "mean_basin_volumes_Å3": {"Lu": 12.7, "H": 6.5, "S": 22.7}}, "ground_state": {"method": "r²SCAN", "program": "our DFT code", "energy_above_hull_meV_per_atom": 0, "magnetic_order": "none"}, "run_times": {"this_property": ["Our DFT code, r²SCAN single point with Bader charges (3 atoms, 10×10×10 k-mesh): 6 s on 4 vCPUs (Intel Xeon)."]}}